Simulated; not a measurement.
{"formula": "BeSnN2", "space_group": "Pna2_1", "property": "electric field gradients and quadrupole couplings", "method": {"name": "r²SCAN", "program": "dft", "known_error": "In our tests on 74 crystals, 83 quadrupole couplings of various elements lay typically 10% from the measured ones, and within 25% four times in five, though small ones can be far off."}, "notes": ["The gradients are for atoms at rest. Vzz is the tensor's principal value of largest size. A coupling is the size of eQVzz/h, for the isotope's tabulated quadrupole moment Q (Stone, IAEA, INDC(NDS)-0833, 2021). A site's number counts its element's sites in the structure's order.", "Spin–orbit coupling is left out, which can move the gradients at and beside Sn. In our tests it moved some heavy elements' by next to nothing, and Bi's in Bi₂Se₃ by over half.", "The remaining notes are on the crystal's structure and ground state.", "The gap in r²SCAN is typically 20 to 30% too narrow, by our tests."], "caution": "Some of these results are doubtful; see the notes after them.", "structure": {"cell": {"a": 5.502, "b": 6.236, "c": 5.101}, "sites": [["Be", "4a", 0.0747, 0.1244, 0], ["Sn", "4a", 0.1036, 0.6223, 0.0032], ["N", "4a", 0.0527, 0.1014, 0.6532], ["N", "4a", 0.1032, 0.6472, 0.5959]], "relaxed_in": "r²SCAN", "starting_structure": "a guess, made by putting other elements into another crystal's structure, and relaxing or resizing it with learned potentials"}, "values": {"sites": {"Be": {"Vzz_1e21_V_per_m2": 0.11, "asymmetry": 0.96, "isotope": "9Be", "quadrupole_coupling_size_MHz": 0.14, "highest_NQR_line_MHz": 0.08}, "Sn": {"Vzz_1e21_V_per_m2": -4.8, "asymmetry": 0.47}, "N1": {"Vzz_1e21_V_per_m2": -4.5, "asymmetry": 0.28, "Vzz_axis": "at 26° to its shortest bond (to Be)", "isotope": "14N", "quadrupole_coupling_size_MHz": 2.22, "highest_NQR_line_MHz": 1.83}, "N2": {"Vzz_1e21_V_per_m2": -4.34, "asymmetry": 0.44, "Vzz_axis": "at 26° to its shortest bond (to Be)", "isotope": "14N", "quadrupole_coupling_size_MHz": 2.15, "highest_NQR_line_MHz": 1.85}}}, "ground_state": {"method": "r²SCAN", "program": "dft", "energy_above_hull_meV_per_atom": 57, "magnetic_order": "none"}, "notes_on_the_results": {"notes": ["By Löwdin's projections, N1's p orbital along the axis of Vzz holds 1.55 electrons, and the two across it 1.38 each on average; N2's p orbital along the axis of Vzz holds 1.54 electrons, and the two across it 1.38 each on average. These counts move charge from anions to cations, so they compare only between sites with like neighbours, and to about 0.03 electron. In our tests an imbalance of under 0.2 electron followed the gradient poorly.", "Where the asymmetry is near 1, Vzz's sign and axis say little."]}, "run_times": {"this_property": ["r²SCAN single point with electric field gradients (16 atoms, 240 k-points): 15 s on 4 vCPUs (AMD EPYC).", "r²SCAN single point (16 atoms, 240 k-points): 24 s on 4 vCPUs (AMD EPYC).", "Together these used 2.6 vCPU-minutes."]}}